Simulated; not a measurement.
{"series": "Crystals of In2 with 4 ligands bound by 1 C, 2 ligands bound by 2 N to 2 metal atoms", "what_changes": "the ligands, or the crystal's form", "about": "These values are gathered from the members' own records, and the series may have further members that aren't given here. A pair of members is compared in the methods that have both. The methods disagree on it if two put it in opposite orders, each by more than any stated margin, and it's otherwise too close to tell if one is within that margin. Signs are counted likewise. A percentage is null where the mean size is within the margin. Agreement between methods doesn't show that they're right.", "quantities": [{"quantity": "the static energy of sublimation, in kJ/mol", "methods_and_checks": ["Plane-wave PAW DFT in VASP 6.6.1, at 520 eV, without spin–orbit coupling. rev-vdW-DF2 relaxed the crystal, with its cell and in its starting symmetry unless a mode at Γ proved clearly unstable, and the free molecule. r²SCAN-D4, r²SCAN+rVV10 and, in all but the dearest crystals, PBE0-D4 are single points on those structures. The compound is taken to stay this crystal and to evaporate whole: melting, other crystal forms, the loss of a ligand and decomposition weren't calculated, so a value doesn't show that it can be sublimed. In a check against measurements, rev-vdW-DF2 met our marks for enthalpies and temperatures, but missed our mark for changes between like compounds. They're mostly halides, carbonyls, cyclopentadienyls and β-diketonates, with no amide or alkoxide. Some vibrations, single points and gases' shapes were redone after its first scores. On 69 measured crystals the enthalpy's mean error was 13% in rev-vdW-DF2, 13% in r²SCAN-D4, 19% in r²SCAN+rVV10 and 11% in PBE0-D4, with biases of +8%, +3%, +17% and +3%. Part of that is the measurements', as two of one compound differ by 13% on average, in the 39 that have several. In rev-vdW-DF2 the change between 92 like pairs was off by 14 kJ/mol (81% of its mean size), with the right sign in 40 of the 53 changes of 10 kJ/mol or more. On 29, the kelvins at which a measured pressure is reached were off by 8%, 12%, 8% and 12%, in that order of methods, and the pressures by a mean 1.0, 1.6, 1.0 and 1.7 powers of ten. For the 16 metal-organics, hypothetical packings included, log10 of the calculated pressure over the measured one averaged +1.2, +1.9, +0.1 and +2.4, and 9 M(acac)3's entropies of sublimation were 12 to 20% too high, which r²SCAN+rVV10's high enthalpies offset. Hypothetical packings were off by 24% in 25 enthalpies and 15% in 6 temperatures, in rev-vdW-DF2. The worst temperature, ZrBr4's, was off by -44%."], "members": [{"member": "In2(C7H13N2)2(Me)4 (C7H13N2 is CC(C)[N-]C1=NCCC1; Me is [CH3-]) in P2_1/c, hypothetical, packed as its analogue in COD 7026205", "note": "In is larger than Al, and has few and small ligands here, so the real compound may well form bridges, and be far less volatile.", "rev-vdW-DF2": 139.1, "r²SCAN-D4": 127.9, "r²SCAN+rVV10": 146.6, "PBE0-D4": 123.4}, {"member": "In2(C8H15N2)2(Me)4 (C8H15N2 is CC(C)(C)N=C1CCC[N-]1; Me is [CH3-]) in P2_1/c, hypothetical, packed as its analogue in COD 7026206", "note": "In is larger than Al, and has few and small ligands here, so the real compound may well form bridges, and be far less volatile.", "rev-vdW-DF2": 141.5, "r²SCAN-D4": 126.8, "r²SCAN+rVV10": 147.8, "PBE0-D4": 121.9}, {"member": "In2(C8H15N2)2(Et)4 (C8H15N2 is CCC(C)N=C1CCC[N-]1; Et is C[CH2-]) in P2_1/c, hypothetical, packed as its analogue in COD 7026207", "note": "In is larger than Al, and has few and small ligands here, so the real compound may well form bridges, and be far less volatile.", "rev-vdW-DF2": 167.4, "r²SCAN-D4": 148.2, "r²SCAN+rVV10": 172.2, "PBE0-D4": 139.5}], "agreement": {"margin": 2.0, "all methods": {"on_each_member's_sign": {"agree": 3, "disagree": 0}, "on_each_pair's_order": {"agree": 2, "disagree": 0, "too_close_to_tell": 1}}, "r²SCAN-D4 against rev-vdW-DF2": {"on_each_member's_sign": {"agree": 3, "disagree": 0}, "on_each_pair's_order": {"agree": 2, "disagree": 0, "too_close_to_tell": 1}, "mean_difference": -15.0, "mean_absolute_difference_as_percent_of_the_mean_size": 10.1, "mean_absolute_difference_in_changes_between_members_as_percent_of_their_mean_size": 28.3}, "r²SCAN+rVV10 against rev-vdW-DF2": {"on_each_member's_sign": {"agree": 3, "disagree": 0}, "on_each_pair's_order": {"agree": 2, "disagree": 0, "too_close_to_tell": 1}, "mean_difference": 6.2, "mean_absolute_difference_as_percent_of_the_mean_size": 4.2, "mean_absolute_difference_in_changes_between_members_as_percent_of_their_mean_size": 9.5}, "PBE0-D4 against rev-vdW-DF2": {"on_each_member's_sign": {"agree": 3, "disagree": 0}, "on_each_pair's_order": {"agree": 2, "disagree": 0, "too_close_to_tell": 1}, "mean_difference": -21.1, "mean_absolute_difference_as_percent_of_the_mean_size": 14.1, "mean_absolute_difference_in_changes_between_members_as_percent_of_their_mean_size": 43.1}}}]}